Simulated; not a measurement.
{"material": "amorphous SiO₂/largely crystalline HfO₂ with an oxide layer of 50% Ca and 50% Ce, at 10.9×10¹⁴ cations/cm²", "family": "thinner and thicker dipole layers between amorphous silica and largely crystalline hafnia", "design": {"dopant": "Ca", "codopant": "Ce", "share": 50, "cations": 12}, "added_cations_1e14_per_cm2": {"Ca": 5.44, "Ce": 5.44}, "method": "Learned potentials made this structure. NEP89 quenched the two films, and PET-MAD relaxed them, and then, with every mass set to 25 u, melted the middle of the stack at 5000 K, held it at 3200 K for 4.5 ps, cooled it to 1400 K in 9 ps and then to 100 K, and relaxed it. r²SCAN at 500 eV (PAW, Γ point, dipole correction) then relaxed it for up to 12 steps, towards 0.12 eV/Å. Atoms tagged 0 stayed where the potentials put them, and those tagged 2 moved as one body. The undoped stacks' and crystalline oxides' values were calculated beforehand in the DFT code, with the same PAW files. A threshold shift is the vacuum step of a blank, which is the same stack with a layer of HfO₂, less this stack's. The blank's layer has as many cations as this one. What HSE06 adds to the blank is taken from a blank with eight. No cell was tested for whether bonds still join the silica to the hafnia.", "check_against_measurements": "At this dose the method failed its check. With La, Al and Y, mean shifts from the blank were 0.37 V off, where predicting no shift gives 0.29, though the three came out in the measured order. From the stack with no layer, which wasn't the check's zero, they were 0.20 V off. The measured values were interpolated or scaled from other doses, and the other elements and quantities are unchecked at this one. No measured shift was compared for Ca. No measured shift was compared for Ce.", "limits": "There is no silicon channel, gate metal or fixed charge, and the layer was put at the interface by hand. The potentials have no explicit long-range electrostatics. PET-MAD's energies favour large dipoles more than r²SCAN's do, so it probably exaggerates differences between layers. The slab's free faces can set its gap. The melt's height is fixed by an assumed volume for each oxide, which the added thickness mostly repeats.", "note": "This is one small glass. Its step scatters from glass to glass by 0.6 to 1.2 V, depending on the layer, so only the mean of many is a prediction. A state's shares are as the DFT code divides it among the atoms, and another division would give other shares.", "zero_of_the_shifts": "The blank only adds HfO₂ to HfO₂, which should shift nothing, yet its vacuum step lies 0.41 ± 0.05 V from that of the stack with no layer, for an unknown cause. So the zero of these shifts is unsure by about that much, and those from the blank were mostly more negative than the measured ones.", "threshold_shift_of_all_cells_V": {"mean": -0.842, "standard_error": 0.06, "cells": 122, "mean_from_the_stack_with_no_layer": -0.416}, "r2SCAN": {"vacuum_step_hafnia_less_silica_eV": -1.44, "slab_gap_eV": 1.488, "highest_filled_state_shares": {"O": 0.94, "Si": 0.03, "Hf": 0.0, "Ca": 0.01, "Ce": 0.02}, "lowest_empty_state_shares": {"O": 0.04, "Si": 0.0, "Hf": 0.0, "Ca": 0.0, "Ce": 0.96}, "threshold_shift_V": -0.882, "largest_force_left_eV_per_angstrom": 0.105, "dopants": {"Ca": {"effective_coordination_number": 4.94, "oxygen_bond_angstrom": 2.334, "share_of_its_oxygens_on_Si": 0.63, "share_of_its_oxygens_on_Hf": 0.44}, "Ce": {"effective_coordination_number": 4.78, "oxygen_bond_angstrom": 2.197, "share_of_its_oxygens_on_Si": 0.44, "share_of_its_oxygens_on_Hf": 0.59}}, "Si_O_Si_bridges": 37, "oxygens_on_one_Si": 22, "O_O_bonds": 0}, "structure_from_the_learned_potentials": {"cell_angstrom": [10.5, 10.5, 31.0], "elements": "O O O O O Si Si O Si Si Si Si O O O O O O Si O O O Si O Si Si O Si Si O O O O O O Si O O O O Si O O O O Si Si Si O O O Si Si Si O O O O O O O Si O O O Si O O Si Si O O Hf Hf O Hf Hf O Hf O O O O O Hf O O O O Hf O O Hf Hf Hf Hf Hf O Hf O O Hf Hf O O O O O O O O Hf O O Hf O Hf O O O O O Hf O O Hf O O O O O Hf O O O O Hf O Hf O O O Hf O O O O O O Ca Ce O Ce O O O Ce O O O Ca Ce Ce O Ca O Ce Ca O Ca O O O Ca", "tags": "111000101010110100111100010011000101110011101011010100111101110001110000212121122211121111122121111122212111222222222221211111122122211121121222111111111111111111111111111111", "positions_angstrom": [[7.276, 0.774, 9.963], [2.14, 0.072, 11.646], [3.807, 5.356, 15.941], [3.056, 2.138, 5.599], [9.836, 2.84, 7.892], [6.588, 8.017, 8.849], [9.898, 4.81, 16.351], [6.633, 6.939, 7.645], [2.859, 8.259, 9.661], [5.746, 5.693, 7.157], [5.123, 7.33, 11.369], [9.728, 3.36, 6.338], [3.692, 9.414, 14.305], [5.926, 1.756, 18.004], [7.892, 8.933, 8.694], [0.987, 5.179, 16.091], [4.562, 0.267, 6.767], [6.863, 2.815, 7.832], [6.992, 7.154, 13.634], [10.302, 0.79, 12.502], [8.01, 2.81, 11.594], [10.396, 8.702, 12.855], [1.737, 2.535, 6.433], [1.404, 1.349, 7.509], [3.181, 6.99, 7.012], [0.896, 6.306, 10.294], [0.522, 5.616, 8.841], [4.098, 9.515, 7.633], [9.374, 9.911, 12.424], [2.884, 4.372, 13.256], [2.936, 9.624, 8.785], [5.341, 8.984, 8.522], [10.031, 4.957, 6.463], [9.148, 9.697, 10.82], [1.696, 6.51, 6.611], [1.048, 1.212, 11.523], [1.366, 7.869, 10.137], [2.14, 5.382, 10.837], [3.284, 7.019, 8.647], [5.412, 4.876, 8.518], [1.53, 3.475, 13.487], [0.485, 1.672, 10.024], [5.947, 7.969, 12.616], [1.871, 3.975, 7.202], [4.428, 5.975, 11.868], [6.883, 3.196, 6.237], [2.452, 5.227, 16.767], [5.291, 0.847, 16.738], [3.531, 8.483, 6.51], [0.535, 1.28, 19.695], [0.426, 2.668, 5.477], [2.885, 5.645, 12.274], [5.512, 3.273, 8.632], [0.095, 1.511, 8.465], [10.198, 6.126, 11.325], [1.912, 9.668, 17.505], [1.616, 2.424, 14.653], [8.432, 6.994, 13.01], [6.562, 4.777, 6.108], [1.384, 2.718, 12.017], [6.253, 7.237, 10.22], [8.432, 10.246, 9.489], [9.449, 0.382, 8.367], [4.343, 6.039, 6.432], [8.344, 2.953, 5.63], [6.752, 1.937, 11.041], [5.668, 2.809, 10.151], [3.876, 8.313, 10.947], [0.892, 5.282, 7.303], [4.426, 1.811, 6.39], [4.299, 2.592, 7.813], [5.72, 2.302, 5.542], [7.421, 1.738, 25.093], [0.371, 2.66, 21.325], [2.168, 0.594, 25.512], [0.377, 7.965, 21.399], [3.92, 1.745, 25.092], [7.545, 3.9, 19.826], [9.296, 10.472, 19.82], [2.165, 5.848, 25.52], [0.418, 2.998, 23.514], [9.168, 8.288, 25.462], [4.129, 6.602, 19.767], [5.64, 4.473, 18.098], [3.867, 2.627, 21.466], [5.673, 0.594, 25.516], [8.985, 1.54, 21.182], [0.486, 9.246, 19.806], [0.684, 7.878, 15.143], [7.404, 2.779, 21.497], [6.998, 3.542, 15.818], [0.416, 5.523, 23.705], [3.916, 6.998, 25.09], [2.133, 0.068, 20.156], [9.169, 9.656, 23.983], [4.262, 2.972, 18.224], [7.424, 8.044, 21.343], [5.769, 4.211, 21.86], [9.176, 5.394, 20.07], [7.518, 9.349, 19.733], [9.166, 5.846, 25.523], [0.417, 1.741, 25.093], [5.67, 9.659, 23.987], [5.662, 9.338, 21.834], [5.668, 5.85, 25.519], [2.172, 6.889, 21.53], [9.197, 5.123, 17.833], [2.147, 4.039, 21.828], [7.421, 0.273, 23.695], [5.668, 3.036, 25.467], [9.169, 3.033, 25.475], [2.167, 9.662, 23.984], [2.165, 8.289, 25.456], [0.417, 8.249, 23.503], [7.419, 6.995, 25.092], [0.417, 0.276, 23.697], [9.168, 4.405, 24.0], [7.428, 2.996, 23.514], [5.664, 8.29, 25.462], [6.358, 0.676, 15.55], [3.919, 8.25, 23.504], [9.172, 4.101, 21.85], [5.766, 5.401, 20.147], [5.731, 6.855, 21.632], [2.155, 1.516, 21.652], [10.282, 6.577, 13.604], [2.324, 6.52, 17.769], [7.423, 8.245, 23.506], [3.917, 5.522, 23.707], [9.785, 3.173, 16.321], [3.922, 0.276, 23.7], [5.668, 4.41, 23.997], [2.17, 3.035, 25.467], [3.607, 1.519, 19.562], [4.039, 4.006, 20.009], [6.051, 7.244, 17.423], [0.416, 6.997, 25.089], [5.716, 1.712, 21.306], [4.01, 7.993, 21.408], [9.167, 0.589, 25.513], [9.212, 9.388, 21.769], [7.42, 5.522, 23.706], [2.165, 4.408, 23.996], [3.92, 2.998, 23.51], [6.042, 1.366, 12.361], [6.914, 8.049, 14.995], [0.283, 6.665, 19.666], [0.244, 4.512, 13.4], [2.484, 3.868, 17.715], [9.888, 3.865, 11.25], [7.918, 2.945, 17.658], [9.189, 5.785, 15.271], [0.626, 8.135, 17.28], [7.447, 6.516, 19.819], [8.54, 1.1, 18.324], [5.246, 9.892, 17.476], [2.131, 5.398, 19.96], [0.318, 4.034, 19.886], [2.118, 9.4, 21.86], [9.254, 9.092, 17.634], [7.664, 2.054, 13.858], [6.034, 5.483, 16.023], [2.035, 9.124, 13.409], [9.171, 6.83, 21.601], [1.425, 1.845, 16.661], [2.014, 6.84, 12.984], [7.27, 8.888, 16.996], [5.581, 0.07, 19.809], [8.125, 10.238, 13.345], [5.823, 10.047, 13.597], [3.88, 1.653, 16.627], [6.301, 5.731, 13.962], [3.723, 9.249, 19.84], [3.953, 8.121, 17.892]]}, "structure_after_r2SCAN": {"cell_angstrom": [10.5, 10.5, 31.0], "elements": "O O O O O Si Si O Si Si Si Si O O O O O O Si O O O Si O Si Si O Si Si O O O O O O Si O O O O Si O O O O Si Si Si O O O Si Si Si O O O O O O O Si O O O Si O O Si Si O O Hf Hf O Hf Hf O Hf O O O O O Hf O O O O Hf O O Hf Hf Hf Hf Hf O Hf O O Hf Hf O O O O O O O O Hf O O Hf O Hf O O O O O Hf O O Hf O O O O O Hf O O O O Hf O Hf O O O Hf O O O O O O Ca Ce O Ce O O O Ce O O O Ca Ce Ce O Ca O Ce Ca O Ca O O O Ca", "tags": "111000101010110100111100010011000101110011101011010100111101110001110000212121122211121111122121111122212111222222222221211111122122211121121222111111111111111111111111111111", "positions_angstrom": [[7.297, 0.752, 9.972], [2.198, 0.067, 11.583], [3.975, 5.5, 15.825], [3.056, 2.138, 5.599], [9.836, 2.84, 7.892], [6.588, 8.017, 8.849], [10.053, 4.777, 16.252], [6.633, 6.939, 7.645], [2.876, 8.261, 9.658], [5.746, 5.693, 7.157], [5.15, 7.304, 11.35], [9.728, 3.36, 6.338], [3.804, 9.404, 14.267], [6.082, 1.684, 17.862], [7.892, 8.933, 8.694], [1.143, 5.148, 15.97], [4.562, 0.267, 6.767], [6.863, 2.815, 7.832], [7.086, 7.126, 13.54], [10.354, 0.791, 12.457], [8.055, 2.81, 11.542], [10.496, 8.708, 12.858], [1.737, 2.535, 6.433], [1.404, 1.349, 7.509], [3.181, 6.99, 7.012], [0.946, 6.286, 10.282], [0.522, 5.616, 8.841], [4.098, 9.515, 7.633], [9.459, 9.894, 12.398], [2.952, 4.328, 13.227], [2.936, 9.624, 8.785], [5.341, 8.984, 8.522], [10.031, 4.957, 6.463], [9.205, 9.668, 10.801], [1.696, 6.51, 6.611], [1.104, 1.205, 11.484], [1.398, 7.858, 10.164], [2.196, 5.352, 10.797], [3.284, 7.019, 8.647], [5.412, 4.876, 8.518], [1.594, 3.437, 13.447], [0.492, 1.68, 10.016], [6.001, 7.947, 12.575], [1.871, 3.975, 7.202], [4.477, 5.946, 11.855], [6.883, 3.196, 6.237], [2.62, 5.24, 16.621], [5.425, 0.779, 16.611], [3.531, 8.483, 6.51], [0.678, 1.162, 19.488], [0.426, 2.668, 5.477], [2.936, 5.594, 12.238], [5.512, 3.273, 8.632], [0.095, 1.511, 8.465], [10.271, 6.1, 11.335], [2.113, 9.718, 17.629], [1.693, 2.369, 14.597], [8.535, 7.039, 12.94], [6.562, 4.777, 6.108], [1.45, 2.706, 11.971], [6.269, 7.207, 10.2], [8.453, 10.231, 9.491], [9.449, 0.382, 8.367], [4.343, 6.039, 6.432], [8.344, 2.953, 5.63], [6.784, 1.942, 11.017], [5.674, 2.797, 10.149], [3.907, 8.297, 10.944], [0.892, 5.282, 7.303], [4.426, 1.811, 6.39], [4.299, 2.592, 7.813], [5.72, 2.302, 5.542], [7.607, 1.594, 24.927], [0.549, 2.517, 21.151], [2.354, 0.451, 25.346], [0.561, 7.84, 21.251], [4.106, 1.601, 24.926], [7.724, 3.777, 19.656], [9.449, 10.372, 19.688], [2.351, 5.704, 25.354], [0.604, 2.854, 23.348], [9.354, 8.144, 25.296], [4.304, 6.479, 19.611], [5.808, 4.415, 17.932], [3.989, 2.462, 21.304], [5.859, 0.45, 25.35], [9.155, 1.425, 21.031], [0.599, 9.104, 19.64], [0.855, 7.881, 15.137], [7.563, 2.664, 21.339], [7.173, 3.509, 15.7], [0.602, 5.379, 23.54], [4.102, 6.854, 24.924], [2.296, -0.102, 19.867], [9.355, 9.512, 23.817], [4.44, 2.902, 18.088], [7.6, 7.916, 21.189], [6.001, 4.108, 21.706], [9.36, 5.278, 19.955], [7.691, 9.217, 19.554], [9.352, 5.702, 25.357], [0.604, 1.597, 24.927], [5.856, 9.515, 23.821], [5.854, 9.215, 21.672], [5.854, 5.706, 25.353], [2.355, 6.745, 21.39], [9.366, 5.072, 17.731], [2.324, 3.885, 21.659], [7.607, 0.129, 23.529], [5.854, 2.892, 25.301], [9.355, 2.889, 25.309], [2.353, 9.518, 23.818], [2.351, 8.145, 25.29], [0.603, 8.105, 23.337], [7.605, 6.851, 24.926], [0.603, 0.132, 23.531], [9.354, 4.261, 23.834], [7.614, 2.852, 23.348], [5.85, 8.147, 25.296], [6.521, 0.612, 15.452], [4.105, 8.106, 23.338], [9.354, 3.972, 21.687], [5.95, 5.292, 20.009], [5.901, 6.734, 21.485], [2.302, 1.355, 21.439], [10.38, 6.574, 13.544], [2.449, 6.49, 17.669], [7.609, 8.101, 23.34], [4.103, 5.378, 23.541], [9.945, 3.138, 16.225], [4.108, 0.132, 23.534], [5.854, 4.266, 23.832], [2.356, 2.892, 25.301], [3.755, 1.414, 19.366], [4.232, 3.881, 19.876], [6.315, 7.224, 17.35], [0.602, 6.853, 24.923], [5.875, 1.609, 21.133], [4.179, 7.873, 21.249], [9.353, 0.446, 25.347], [9.378, 9.268, 21.608], [7.606, 5.378, 23.54], [2.351, 4.265, 23.83], [4.106, 2.854, 23.344], [6.1, 1.373, 12.35], [6.993, 7.968, 14.929], [0.466, 6.535, 19.549], [0.314, 4.475, 13.362], [2.708, 3.862, 17.536], [9.941, 3.838, 11.201], [8.087, 2.864, 17.535], [9.319, 5.782, 15.212], [0.813, 8.12, 17.242], [7.636, 6.389, 19.7], [8.619, 0.976, 18.2], [5.376, 9.823, 17.339], [2.315, 5.275, 19.818], [0.505, 3.896, 19.714], [2.29, 9.259, 21.652], [9.438, 9.066, 17.443], [7.754, 2.056, 13.792], [6.232, 5.469, 15.913], [2.18, 9.086, 13.312], [9.355, 6.706, 21.48], [1.557, 1.823, 16.627], [2.075, 6.794, 12.947], [7.438, 8.916, 16.87], [5.76, -0.041, 19.673], [8.211, 10.202, 13.327], [5.898, 10.036, 13.513], [4.037, 1.606, 16.463], [6.461, 5.667, 13.837], [3.939, 9.124, 19.683], [4.178, 7.979, 17.757]]}, "run_times": ["melt and quench of 2 cells with the learned potential PET-MAD, 64 runs (174 atoms): 2,897 to 6,172 s each on 4 vCPUs (AMD EPYC, Intel Xeon).", "r²SCAN relaxation, 128 runs (174 atoms): 492 to 6,508 s each on 16 vCPUs (AMD EPYC, Intel Xeon).", "HSE06 single point, 3 runs (174 atoms): 1,021 to 1,399 s each on 16 vCPUs (Intel Xeon)."]}